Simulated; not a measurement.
{"formula": "MgGaAlTe2Se2", "space_group": "C2", "property": "Raman spectrum", "method": {"name": "harmonic modes at Γ, from force constants by displacements in r²SCAN+rVV10, and Born charges and Raman tensors by perturbation theory in r²SCAN, with Placzek's formula for a powder's areas at 532 nm and 300 K, off resonance", "program": "The DFT code, with our own scripts for the modes, their symmetries and their areas", "known_error": "In our tests on 40 insulators, half of 110 measured Raman lines were met within 1.4%, and nine in ten within 7%; the line of largest area was the one that is measured strongest in 8 of 10 crystals (whose spectra we took from memory), and no efficiency was set against a measured one."}, "notes": ["Strongest means of largest area. Widths aren't calculated, and a narrow line may stand taller.", "Only a few kinds of bond are examined in naming a mode's motion, so it may also stretch others.", "Stability away from Γ wasn't calculated.", "The values leave out spin–orbit coupling.", "The remaining notes are on the crystal's structure and ground state.", "The gap in r²SCAN+rVV10 is typically 20 to 30% too narrow, by our tests.", "With spin–orbit coupling a gap in r²SCAN+rVV10 is usually too narrow, so it needn't be nearer the real one than the gap without."], "caution": "Some of these results are doubtful; see the notes after them.", "structure": {"cell": {"a": 8.348, "b": 11.104, "c": 5.912, "beta": 133.16}, "sites": [["Mg", "2a", 0, 0, 0], ["Ga", "2a", 0, 0.4888, 0], ["Al", "2b", 0, 0.7265, 0.5], ["Te", "4c", 0.2255, 0.3485, 0.4847], ["Se", "4c", 0.2275, 0.6212, 0.9876]], "relaxed_in": "r²SCAN+rVV10", "starting_structure": "a calculated one from the Open Quantum Materials Database"}, "values": {"lines_allowed_by_symmetry": 18, "strongest_line_cm-1": 106, "strongest_line_percent_of_area": 36, "strongest_line_efficiency_1e-9_per_cm_per_sr": 2200, "total_efficiency_1e-9_per_cm_per_sr": 6000, "lines": [{"frequency_cm-1": 61, "symmetry": "B", "area_percent_of_strongest": 27, "kinetic_energy_and_motion": "Te 62%, Se 20%"}, {"frequency_cm-1": 78, "symmetry": "B", "area_percent_of_strongest": 23, "kinetic_energy_and_motion": "Se 63%, Te 25%"}, {"frequency_cm-1": 87, "symmetry": "A", "area_percent_of_strongest": 11, "kinetic_energy_and_motion": "Te 56%, Ga 21%"}, {"frequency_cm-1": 93, "symmetry": "B", "area_percent_of_strongest": 10, "kinetic_energy_and_motion": "Te 61%, Ga 18%"}, {"frequency_cm-1": 106, "symmetry": "B", "area_percent_of_strongest": 16, "kinetic_energy_and_motion": "Se 64%, Ga 19%"}, {"frequency_cm-1": 106, "symmetry": "A", "area_percent_of_strongest": 100, "kinetic_energy_and_motion": "Te 85%"}, {"frequency_cm-1": 126, "symmetry": "A", "area_percent_of_strongest": 38, "kinetic_energy_and_motion": "Se 83%"}, {"frequency_cm-1": 154, "symmetry": "A", "area_percent_of_strongest": 30, "kinetic_energy_and_motion": "Se 57%, Te 34%"}, {"frequency_cm-1": 174, "symmetry": "A", "area_percent_of_strongest": 8, "kinetic_energy_and_motion": "Se 48%, Te 46%"}, {"frequency_cm-1": 208, "symmetry": "B", "area_percent_of_strongest": 2, "kinetic_energy_and_motion": "Ga 66%, Te 30%"}, {"frequency_cm-1": 222, "symmetry": "B", "area_percent_of_strongest": 2, "kinetic_energy_and_motion": "Ga 51%, Se 40%; stretches Ga–Se"}, {"frequency_cm-1": 230, "symmetry": "A", "area_percent_of_strongest": 1, "kinetic_energy_and_motion": "Ga 50%, Se 41%; stretches Ga–Se"}, {"frequency_cm-1": 235, "symmetry": "B", "area_percent_of_strongest": 2, "kinetic_energy_and_motion": "Mg 81%"}, {"frequency_cm-1": 259, "symmetry": "A", "area_percent_of_strongest": 2, "kinetic_energy_and_motion": "Mg 68%, Se 18%"}, {"frequency_cm-1": 269, "symmetry": "B", "area_percent_of_strongest": 1, "kinetic_energy_and_motion": "Mg 83%"}, {"frequency_cm-1": 304, "symmetry": "A", "area_percent_of_strongest": 3, "kinetic_energy_and_motion": "Al 78%"}, {"frequency_cm-1": 335, "symmetry": "B", "area_percent_of_strongest": "<1", "kinetic_energy_and_motion": "Al 89%"}, {"frequency_cm-1": 357, "symmetry": "B", "area_percent_of_strongest": "<1", "kinetic_energy_and_motion": "Al 82%, Se 16%; stretches Al–Se"}], "optical_modes_by_where_symmetry_allows_them": {"Raman and infrared": "8A + 10B"}, "mean_electronic_permittivity": 6.3}, "ground_state": {"method": "r²SCAN+rVV10", "program": "dft", "energy_above_hull_meV_per_atom": 45, "magnetic_order": "none"}, "notes_on_the_results": {"notes": ["In the vibration at 106 cm⁻¹, with the largest move of an atom taken as 0.1 Å, the first-order changes of length include +0.02 Å for Ga–Se (2.44 Å long), +0.02 Å for Ga–Te (2.61 Å long), +0.03 Å for Al–Te (2.61 Å long) and +0.04 Å for Mg–Te (2.79 Å long).", "With a least direct gap of only 2.12 eV in r²SCAN+rVV10, the Raman strengths are rough, and in our test a gap of 1.2 eV gave ZnO the wrong strongest line. They grow fast as a gap narrows, so any error in the gap shows in them, and a laser of 2.33 eV that is near the real gap, or above it, gives other strengths, by resonance.", "Polar modes are given at their transverse frequencies, with only the Raman area that is scattered within about 15 cm⁻¹ of those. Their longitudinal and oblique waves scatter at other frequencies, up to 374 cm⁻¹, and are left out of the lines, the total and the shares."]}, "run_times": {"this_property": ["r²SCAN+rVV10 finite-difference Γ-point phonons with their ground state (7 atoms, 75 k-points): 87 s on 16 vCPUs (Intel Xeon).", "r²SCAN DFPT permittivity and Born charges with their ground state (7 atoms, 75 k-points, further k-points of its own for the field's response): 53 s on 16 vCPUs (Intel Xeon).", "r²SCAN DFPT Raman tensors and χ⁽²⁾ with their ground state (7 atoms, 4×4×4 k-mesh, 6×6×6 k-mesh for the density and further k-points of its own for the field's response): 7.0 min on 16 vCPUs (Intel Xeon).", "Together these used 2.5 vCPU-hours."]}}